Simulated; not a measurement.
{"formula": "VS2", "space_group": "P-3m1", "property": "dilute substitutional solute", "of": {"solute": "Al"}, "method": {"name": "r²SCAN+rVV10 supercell, relaxed in a fixed cell and corrected for its strain", "program": "dft", "known_error": "In pure non-magnetic metals, plain r²SCAN missed 22 measured heats of solution by 0.13 eV on average and up to 0.5, 32 changes of volume by 0.6 Å³ and up to 3.8, with transition metals' the worst, and 18 bindings with a vacancy by 0.07 eV and up to 0.2, and all three heats at saturation were 0.3 to 0.7 eV too high; no compound was checked; no magnet was checked in this functional."}, "notes": ["One atom of Al took the place of one of V or S in a ferromagnetic supercell of 54 atoms that repeats every 9.8 Å, and the atoms were relaxed in the fixed cell. Each of two unlike sites was calculated.", "The remaining notes are on the crystal's structure and ground state.", "A real form can lie above another if it is made at high pressure or temperature. DFT can also misrank two forms, as r²SCAN puts rutile above anatase, and hcp Co above bcc.", "r²SCAN+rVV10 can give a metal moments that are too large, or that the real one lacks, and can choose the wrong order."], "caution": "Some of these results are doubtful; see the notes after them.", "structure": {"cell": {"a": 3.257, "c": 5.747}, "sites": [["V", "1a", 0, 0, 0], ["S", "2d", "1/3", "2/3", 0.2472]], "relaxed_in": "r²SCAN+rVV10", "starting_structure": "a calculated one from the Materials Project"}, "values": {"replaces": "V", "heat_of_solution_from_its_element_eV": -2.35, "chemical_potential_of_the_replaced_atom_for_that_heat_from_its_element_eV": -3.08, "heat_of_solution_at_saturation_eV": 0.82, "change_of_volume_Å3_per_solute_atom": 0.9}, "ground_state": {"method": "r²SCAN+rVV10", "program": "dft", "energy_above_hull_meV_per_atom": 27, "magnetic_order": "ferromagnetic", "kind_of_order_is_decided_in_this_method": false}, "notes_on_the_results": {"notes": ["Its heat of solution on V is −2.35 eV, counted from fcc Al (space group Fm-3m), so dissolving it gives off heat. By these energies the host lies above a mixture of other phases, and so can't grow in equilibrium. The conditions that those would set stand in for its growth, with a chemical potential, counted from the element at 0 K, of −3.08 eV for V. The heat would be −0.85 eV on S. At saturation the heat on V is 0.82 eV, with chemical potentials, counted from the elements at 0 K, of −3.17 eV for Al and −3.08 eV for V, in equilibrium with solid V₅S₈ from the Materials Project and solid AlV₄S₈ from the Materials Project. The higher the heat at saturation, the less dissolves. The host lies 27 meV per atom above its competing phases of other formulas, and is taken as level with them for the chemical potentials, which is a convention: setting them by the host and some of those phases could move a heat by many times that much.", "With the Al on V, relaxing moves the nearest atoms: 6 S by under 0.01 Å. The Al stays on the site, and as nearest neighbours has 6 S at 2.36 Å. By the cell's stress and the host's bulk modulus, each atom of Al would swell the crystal by 0.9 Å³, or 5% of a mean atom's volume. The Al has next to no moment. It changes the crystal's net moment by −1.74 μB.", "On S the Al would change the volume by +14.1 Å³, ends 2.61 Å off the site, and has 5 S at 2.28 to 2.36 Å.", "No site between the atoms was calculated. Each cell was relaxed again after the Al had been pushed 0.3 Å off its place, so that no symmetry could hold it. That lowered the cell's energy by 1.26 eV for the lone Al on S, and the results above are for that form. A lower form may still have been missed. Zero-point motion and the entropy of vibrations are left out.", "Only the neutral solute was calculated. The host's bands only touch or overlap slightly, so the real crystal may have a gap, and a charged solute may then cost less.", "The remaining notes are on the crystal's structure and ground state.", "Another structure of this formula, one from the Materials Project in space group P6_3/mmc, lies 13 meV per atom below the crystal.", "The magnetic order is undecided, since the lowest states are too close to rank with confidence.", "The V ions lie on a symmetry axis and, by a rough count from the net moment, may have their d level partly filled, and no run started from a Jahn–Teller distortion that alternates from ion to ion. So r²SCAN+rVV10 could have missed a gap that needs such a distortion, or an order of the orbitals or charges.", "The ground state's bands, in r²SCAN+rVV10, touch or overlap only slightly, and that functional can close a real gap."]}, "run_times": {"this_property": ["Choice of a supercell: 4 s on 16 vCPUs (AMD EPYC).", "r²SCAN+rVV10 single point (3 atoms, 2,592 k-points, spin-polarised): 26 s on 16 vCPUs (AMD EPYC).", "r²SCAN+rVV10 single point, 7 runs (spin-polarised): from 24 s (3 atoms, 2,592 k-points) to 6.4 min (54 atoms, 144 k-points) on 16 vCPUs (AMD EPYC), summing to 18 min.", "r²SCAN+rVV10 relaxation in a fixed cell, 7 runs (54 atoms, 18 k-points, spin-polarised): from 27 s (4 steps) to 4.0 min (17 steps) on 16 vCPUs (AMD EPYC), summing to 12 min.", "Together these used 8.3 vCPU-hours.", "Its runs, timed or not, include those on the perfect crystal, but not any shared ones behind its elements' energies and its competing phases."]}}